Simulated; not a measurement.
{"fragment": "cyclo[CCCH2CHCCCHCH2]", "formula": "C8H6", "face": "Ir(211)", "about": "Part of a network of reactions for the thermal atomic layer deposition of Ir on itself. The slab was cut from the crystal at rev-vdW-DF2's lattice (a = 3.859 Å), and is 8.5 Å thick, with its lowest 50% of atoms held. It has (111) terraces three atoms wide, between (100) steps. In rev-vdW-DF2's tests of this slab with Cl, CO and an adatom, a finer k-mesh than the energies' moved an energy of adsorption by up to 0.008 eV (0.4%), a wider cell (where the site was the same) by 0.009 eV (0.5%), and more held layers by 0.02 eV (1.2%), where the percentages are of those energies' mean size.", "method": "Plane-wave PAW DFT. rev-vdW-DF2 made the structures and vibrations, from starts that learned potentials proposed, and r²SCAN+rVV10, optB88-vdW and RPBE are single points on those structures. optB88-vdW is close kin to rev-vdW-DF2, so their agreement shows little, and RPBE has no dispersion, so it binds large fragments too weakly. A star marks what is adsorbed. Each fragment is alone in its cell on a clean face, where a film that grows is crowded and rough. Energies are electronic, with no zero-point energy unless they say so. The slab is Ir72, with its lowest 36 atoms held, in a cell of 1.09 nm² by 25 Å, with a dipole correction. Its k-mesh is 2×2 shifted for structures and 3×3 shifted for energies, which are extrapolated from a Gaussian smearing of 0.2 eV. Each energy had a search for lower electronic states. rev-vdW-DF2's also tested for a magnet, and the other methods have spin only where it found one. Free molecules and solids were relaxed in rev-vdW-DF2 too, in cells and meshes of their own, and each method has one cutoff for them and the slab. Atoms count as bonded within 1.22 times the sum of their covalent radii plus 0.1 Å, and hollows of different stacking aren't told apart. Wavenumbers are with the slab held still, so by the reduced mass the stretch of a bond to one of its atoms is too low, by up to about half where that atom is much the lighter.", "search": "The learned potential PET-MAD relaxed 112 starts, which were made by docking it at random sites. It then tried 96 changes to the lowest. Another learned potential relaxed 144 more starts. DFT relaxed 2 of the proposed structures.", "known_errors": ["Against 9 binding energies of H, O and small molecules on Ru, Rh and Ir, derived from measurements, the mean absolute error was 0.33 eV (29% of the mean size) in rev-vdW-DF2, 0.49 (43%) in r²SCAN+rVV10, 0.33 (29%) in optB88-vdW and 0.29 (25%) in RPBE. In rev-vdW-DF2, all of them were too strong. RPBE's error is mostly that of NH₃ and two alkanes, which it binds too weakly or not at all. In rev-vdW-DF2, 7 differences between them of over 0.2 eV (0.61 on average) were 25% off, and 100% had the right sign. So rev-vdW-DF2 missed our pass mark (0.2 eV and 25%, with differences under 50% off and 85% right in sign). Trends between faces are barely tested. No measured case had a halogen, a precursor or a large ligand, or was on Mo or a compound.", "A random 75 early fragments were searched again, about three times as hard and from another seed. In rev-vdW-DF2 that found a state over 0.1 eV lower (3% of a mean formation energy) in 6 of them, by at most 0.8 eV. The larger ones among them had had about 50 to 65 starts on PET-MAD, where later ones have 112."], "first_starts_that_became_something_else_on_PET-MAD": {"cyclo[CCCCH2CCCH2CH]* + H*": 2, "cyclo[CCCCCH2CCCH2]* + 2 H*": 1, "[C]1[CH][CH2][C]2[C][CH2][CH][C]12*": 1, "[C]1[C][CH2][CH]2[C][C]2[CH][CH2]1*": 1}, "formation_energy_eV": {"reaction": "8 CH4(g) → cyclo[CCCH2CHCCCHCH2]* + 13 H2(g)", "rev-vdW-DF2": 7.24, "r²SCAN+rVV10": 8.03, "optB88-vdW": 7.55, "RPBE": 10.45, "range": "3.21 eV, 39% of their mean size (0.79 eV without RPBE)", "signs": "agree"}, "in_rev-vdW-DF2": {"bonded": "C to 2 Ir (×4); C to 1 Ir (×2)", "bonds_to_the_slab_Å": {"C1–Ir(s)": [2.09, 2.18], "C2–Ir(s)": [2.09, 2.18], "C3–Ir(s)": [2.23], "C8–Ir(s)": [2.12, 2.12], "C9–Ir(s)": [2.12, 2.12], "C13–Ir(s)": [2.23]}, "own_bonds_Å": {"C1–C2": 1.44, "C2–C3": 1.48, "C3–C5": 1.54, "C5–C8": 1.52, "C8–C9": 1.47, "C9–C10": 1.52, "C1–C13": 1.48, "C10–C13": 1.54}, "bader_charge_e": -0.72, "bader_charges_e": {"C1": -0.22, "C2": -0.23, "C3": -0.06, "C5": 0.05, "C8": -0.21, "C9": -0.21, "C10": 0.05, "C13": -0.06}, "work_function_eV": {"clean": 5.53, "with_it": 4.83}, "d_band_centre_of_the_bonded_atoms_when_clean_eV": -2.1, "largest_move_of_a_slab_atom_Å": 0.17, "wavenumbers_cm-1": "190 251 269 286 319 346 372 396 402 434 508 512 585 632 676 714 727 798 835 861 895 915 951 982 1038 1074 1112 1169 1189 1193 1235 1272 1294 1310 1386 1411 2884 2889 2951 2952 2983 2983", "poses_and_their_eV_above_it_on_the_structures_mesh": [["C to 2 Ir (×4); C to 1 Ir (×2)", 0.0], ["C to 2 Ir (×4); C to 1 Ir (×2)", 0.42]], "structure_Å": "C1 0.00 0.00 1.20; C2 -1.11 0.91 1.20; C3 -2.58 0.88 1.44; H4 -2.90 1.66 2.13; C5 -3.29 -0.45 1.74; H6 -4.36 -0.21 1.83; H7 -2.96 -0.83 2.72; C8 -3.12 -1.52 0.67; C9 -1.98 -2.45 0.67; C10 -0.89 -2.41 1.74; H11 -0.45 -3.41 1.83; H12 -1.33 -2.16 2.72; C13 0.27 -1.44 1.44; H14 1.10 -1.60 2.14; Ir(s) -0.87 0.07 -0.80; Ir(s) 1.54 0.83 0.05; Ir(s) -0.60 2.58 0.05; Ir(s) -3.06 1.74 -0.56; Ir(s) -3.36 -0.83 -1.31; Ir(s) -4.81 -2.61 0.00; Ir(s) -1.25 -2.55 -1.31; Ir(s) -2.71 -4.33 0.00; Ir(s) 1.20 -1.75 -0.56"}, "run_times": ["a search for a fragment's poses with the learned potential PET-MAD (86 atoms): 516 s on 16 vCPUs (AMD EPYC).", "relaxations with a learned potential, and not DFT (86 atoms): 16 s on one shared H100.", "rev-vdW-DF2 relaxation of a slab, 3 runs (72 to 86 atoms): 37 to 127 s each on 16 vCPUs (AMD EPYC, Intel Xeon).", "rev-vdW-DF2 single point on a slab, with a search for lower electronic states, 3 runs (72 to 86 atoms): 23 to 550 s each on 16 vCPUs (AMD EPYC, Intel Xeon).", "r²SCAN+rVV10 single point on a slab, with a search for lower electronic states, 2 runs (72 to 86 atoms): 120 to 227 s each on 16 vCPUs (AMD EPYC).", "optB88-vdW single point on a slab, with a search for lower electronic states, 2 runs (72 to 86 atoms): 48 to 78 s each on 16 vCPUs (AMD EPYC).", "RPBE single point on a slab, with a search for lower electronic states, 2 runs (72 to 86 atoms): 37 to 77 s each on 16 vCPUs (AMD EPYC).", "rev-vdW-DF2 force constants of an adsorbate by finite differences in the DFT code, 3 runs (86 atoms): 406 to 1,810 s each on 16 vCPUs (AMD EPYC, Intel Xeon)."]}